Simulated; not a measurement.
{"formula": "Mg2In2Te5", "space_group": "P-3m1", "property": "infrared spectrum", "method": {"name": "r²SCAN+rVV10, from the harmonic vibrations at Γ and the Born charges, with the response to a field in r²SCAN", "program": "dft", "known_error": "In our tests of r²SCAN on 200 measured infrared and Raman lines of 41 crystals, half of the frequencies were within 1.6% and nine in ten within 7%, soft ones worst, but no intensity was compared with a measurement."}, "notes": ["By symmetry, the optical modes are 4A1g + 4Eg, seen in Raman spectra alone; and 4A2u + 4Eu, seen in infrared spectra alone.", "Only a few kinds of bond are examined in naming a mode's motion, so it may also stretch others.", "The lines are at their harmonic, transverse frequencies. Stability away from Γ wasn't calculated. Intensities are areas, averaged over directions and for a mole of the formula as it's written. A relative one has the largest as 100, and is null where symmetry forbids the line. Brackets give the direction of the field that is absorbed. Only the main shares of the kinetic energy are given.", "The values leave out spin–orbit coupling.", "The remaining notes are on the crystal's structure and ground state.", "Without spin–orbit coupling, a narrow gap in r²SCAN+rVV10 of a compound of Sb, Te, Hg or Tl can be too wide as well as too narrow.", "With spin–orbit coupling a gap in r²SCAN+rVV10 is usually too narrow, so it needn't be nearer the real one than the gap without."], "caution": "The crystal's structure or ground state is in some doubt; see the notes after the results.", "values": {"infrared_active_lines": 8, "strongest_line_cm-1": 189, "its_intensity_km_per_mol": 1249, "total_intensity_km_per_mol": 2332, "highest_polar_longitudinal_frequency_cm-1": 235, "lines": [{"frequency_cm-1": 23, "symmetry": "Eg", "relative_intensity": null, "raman_active": true, "kinetic_energy": "Te 52%, In 48%"}, {"frequency_cm-1": 24, "symmetry": "Eu (⊥ c)", "relative_intensity": 0, "raman_active": false, "kinetic_energy": "Te 69%, In 24%"}, {"frequency_cm-1": 40, "symmetry": "Eg", "relative_intensity": null, "raman_active": true, "kinetic_energy": "Te 87%"}, {"frequency_cm-1": 48, "symmetry": "Eu (⊥ c)", "relative_intensity": 10, "raman_active": false, "kinetic_energy": "Te 98%"}, {"frequency_cm-1": 48, "symmetry": "A1g", "relative_intensity": null, "raman_active": true, "kinetic_energy": "Te 67%, In 31%"}, {"frequency_cm-1": 89, "symmetry": "A2u (∥ c)", "relative_intensity": 0, "raman_active": false, "kinetic_energy": "Te 91%"}, {"frequency_cm-1": 127, "symmetry": "A1g", "relative_intensity": null, "raman_active": true, "kinetic_energy": "Te 94%"}, {"frequency_cm-1": 130, "symmetry": "A2u (∥ c)", "relative_intensity": 3, "raman_active": false, "kinetic_energy": "Te 90%"}, {"frequency_cm-1": 140, "symmetry": "Eu (⊥ c)", "relative_intensity": 32, "raman_active": false, "kinetic_energy": "In 51%, Te 49%", "motion": "stretches In–Te"}, {"frequency_cm-1": 140, "symmetry": "Eg", "relative_intensity": null, "raman_active": true, "kinetic_energy": "Te 50%, In 50%", "motion": "stretches In–Te"}, {"frequency_cm-1": 189, "symmetry": "Eu (⊥ c)", "relative_intensity": 100, "raman_active": false, "kinetic_energy": "Mg 85%", "motion": "stretches Mg–Te"}, {"frequency_cm-1": 200, "symmetry": "Eg", "relative_intensity": null, "raman_active": true, "kinetic_energy": "Mg 89%", "motion": "stretches Mg–Te"}, {"frequency_cm-1": 205, "symmetry": "A2u (∥ c)", "relative_intensity": 28, "raman_active": false, "kinetic_energy": "In 43%, Te 40%, Mg 16%", "motion": "stretches In–Te"}, {"frequency_cm-1": 212, "symmetry": "A1g", "relative_intensity": null, "raman_active": true, "kinetic_energy": "In 65%, Te 33%", "motion": "stretches In–Te"}, {"frequency_cm-1": 218, "symmetry": "A2u (∥ c)", "relative_intensity": 14, "raman_active": false, "kinetic_energy": "Mg 73%, In 19%", "motion": "stretches Mg–Te"}, {"frequency_cm-1": 253, "symmetry": "A1g", "relative_intensity": null, "raman_active": true, "kinetic_energy": "Mg 94%", "motion": "stretches Mg–Te"}]}, "structure": {"cell": {"a": 4.343, "c": 17.788}, "sites": [["Mg", "2d", "1/3", "2/3", 0.0967], ["In", "2d", "1/3", "2/3", 0.6706], ["Te", "1a", 0, 0, 0], ["Te", "2d", "1/3", "2/3", 0.4049], ["Te", "2d", "1/3", "2/3", 0.8228]], "relaxed_in": "r²SCAN+rVV10", "starting_structure": "a calculated one, made by putting other elements into a structure from the Materials Project or the Crystallography Open Database and relaxing it with the learned potential PET-OMat"}, "ground_state": {"method": "r²SCAN+rVV10", "program": "dft", "energy_above_hull_meV_per_atom": 20, "magnetic_order": "none"}, "notes_on_the_results": {"notes": ["The Born charges, as means over directions and each element's atoms, are 2.48 for Mg, 2.53 for In and −2.00 for Te. A line's dipole needn't follow from the mean Born charges, since their principal values run from −3.06 to −1.10 for Te.", "The remaining notes are on the crystal's structure and ground state.", "The crystal's relaxation moved far from the starting structure."]}, "run_times": {"this_property": ["r²SCAN+rVV10 finite-difference Γ-point phonons with their ground state (9 atoms, 98 k-points): 67 s on 16 vCPUs (Intel Xeon).", "r²SCAN DFPT permittivity and Born charges with their ground state (9 atoms, 98 k-points, 300-point k-mesh for the density and further k-points of its own for the field's response): 89 s on 16 vCPUs (AMD EPYC).", "Together these used 42 vCPU-minutes."]}}